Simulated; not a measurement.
{"series": "CH3CH(CH3)NC(CH3)O*, on the clean faces of conductors", "what_changes": "the face", "about": "These values are gathered from the members' own records, and the series may have further members that aren't given here. A pair of members is compared in the methods that have both. The methods disagree on it if two put it in opposite orders, each by more than any stated margin, and it's otherwise too close to tell if one is within that margin. Signs are counted likewise. A percentage is null where the mean size is within the margin. Agreement between methods doesn't show that they're right.", "quantities": [{"quantity": "the energy of 5 CH4(g) + H2O(g) + NH3(g) → CH3CH(CH3)NC(CH3)O* + 7.5 H2(g), in eV", "methods_and_checks": ["Plane-wave PAW DFT. rev-vdW-DF2 made the structures and vibrations, from starts that learned potentials proposed, and r²SCAN+rVV10, optB88-vdW and RPBE are single points on those structures. optB88-vdW is close kin to rev-vdW-DF2, so their agreement shows little, and RPBE has no dispersion, so it binds large fragments too weakly. A star marks what is adsorbed. Each fragment is alone in its cell on a clean face, where a film that grows is crowded and rough. Energies are electronic, with no zero-point energy unless they say so. Against 9 binding energies of H, O and small molecules on Ru, Rh and Ir, derived from measurements, the mean absolute error was 0.33 eV (29% of the mean size) in rev-vdW-DF2, 0.49 (43%) in r²SCAN+rVV10, 0.33 (29%) in optB88-vdW and 0.29 (25%) in RPBE. In rev-vdW-DF2, all of them were too strong. RPBE's error is mostly that of NH₃ and two alkanes, which it binds too weakly or not at all. In rev-vdW-DF2, 7 differences between them of over 0.2 eV (0.61 on average) were 25% off, and 100% had the right sign. So rev-vdW-DF2 missed our pass mark (0.2 eV and 25%, with differences under 50% off and 85% right in sign). Trends between faces are barely tested. No measured case had a halogen, a precursor or a large ligand, or was on Mo or a compound."], "members": [{"member": "Co(0001)", "rev-vdW-DF2": 3.26, "r²SCAN+rVV10": 3.57, "optB88-vdW": 3.07, "RPBE": 5.66}, {"member": "Cu(111)", "rev-vdW-DF2": 3.75, "r²SCAN+rVV10": 3.97, "optB88-vdW": 3.54, "RPBE": 6.0}], "agreement": {"margin": 0.05, "all methods but RPBE": {"on_each_member's_sign": {"agree": 2, "disagree": 0}, "on_each_pair's_order": {"agree": 1, "disagree": 0}}, "all methods": {"on_each_member's_sign": {"agree": 2, "disagree": 0}, "on_each_pair's_order": {"agree": 1, "disagree": 0}}, "r²SCAN+rVV10 against rev-vdW-DF2": {"on_each_member's_sign": {"agree": 2, "disagree": 0}, "on_each_pair's_order": {"agree": 1, "disagree": 0}, "mean_difference": 0.265, "mean_absolute_difference_as_percent_of_the_mean_size": 7.6, "mean_absolute_difference_in_changes_between_members_as_percent_of_their_mean_size": 18.4}, "optB88-vdW against rev-vdW-DF2": {"on_each_member's_sign": {"agree": 2, "disagree": 0}, "on_each_pair's_order": {"agree": 1, "disagree": 0}, "mean_difference": -0.2, "mean_absolute_difference_as_percent_of_the_mean_size": 5.7, "mean_absolute_difference_in_changes_between_members_as_percent_of_their_mean_size": 4.1}, "RPBE against rev-vdW-DF2": {"on_each_member's_sign": {"agree": 2, "disagree": 0}, "on_each_pair's_order": {"agree": 1, "disagree": 0}, "mean_difference": 2.33, "mean_absolute_difference_as_percent_of_the_mean_size": 66.3, "mean_absolute_difference_in_changes_between_members_as_percent_of_their_mean_size": 30.6}}}]}